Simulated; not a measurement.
{"material": "amorphous Y₀.₇Ta₀.₃O₁.₅₄N₀.₁₇ on GaN", "family": "amorphous insulators on GaN and silicon carbide", "design": {"channel": "GaN", "host": "Y", "guest": "Ta", "share": 0.3, "nitrogen": 0.1}, "what": "one cell of amorphous Y₀.₇Ta₀.₃O₁.₅₄N₀.₁₇", "formula": "Ta11Y25N6O56", "method": "Quenched from the melt with the learned potential PET-MAD, which also gave the vibrations, and relaxed with its cell in r²SCAN (our DFT code). The gap with vibrations is from one snapshot, so its difference from the gap at rest is noisy. A gap is at Γ. It passes over one filled level for every 20 anions, and up to as many empty ones that are spread over fewer than ten atoms. The optical permittivity is from r²SCAN in VASP.", "check_against_measurements": {"summary": "Barriers for holes were compared with 18 photoemission values from three groups, mostly of simple oxides on GaN. A change of insulator within one group's values was 0.63 eV off, against 1.03 eV for predicting no change, but among the metal oxides alone it was hardly better than predicting no change. Barriers for electrons failed the same check (1.6 eV off, no better than no change), and oxynitrides, the interface's own dipole and the other properties are unchecked.", "properties": {"barrier for holes": {"bar": "missed, with an error in a change of 0.63 eV, where 0.5 was allowed and predicting no change gives 1.03", "least_change_taken_as_resolved": "0.65 eV"}}, "failed": {"barrier for electrons": "an error in a change of 1.63 eV, against a bar of 0.50 and 1.60 for predicting no change"}}, "known_limit": "Against 12 measured cases on GaN and SiC, ten of this method's conduction edges were within about 0.8 eV, as often high as low. MgO's was about 3 eV too low, and that of an oxide of Al and Ti 1.5 eV too high. So a change in the barrier for electrons between insulators was no better than predicting none.", "caveats": ["By our own rule, a cell is partly crystallised if its cations' strongest Bragg peak is over half a perfect crystal's. Glassy ones have 0.15 to 0.4 of it, and some lie between.", "The hybrid's gaps of these glasses can miss those of real films by about 2 eV either way. Silica's is 9.9 eV against a measured 8.9 (Afanas'ev and Stesmans, 2000), and MgO's barriers on GaN are 2.3 eV for holes and 0.1 for electrons, against a measured 1.2 and 2.8 (Supardan and colleagues, 2019)."], "quench_ps": 14.1, "partly_crystallised": false, "density_g_cm3": 6.016, "optical_permittivity_zz": 4.072, "gap_ev": {"r2scan": 3.844, "hse06": 4.747, "dielectric_dependent_pbe0": 5.459, "dielectric_dependent_pbe0_with_vibrations": 5.089}, "cations": {"Ta": {"anions_around": 5.364, "median_bond_angstrom": 1.943}, "Y": {"anions_around": 6.56, "median_bond_angstrom": 2.312}}, "largest_force_left_ev_angstrom": 0.029, "structure_from_learned_potential": {"lattice_angstrom": [[11.373, 0.0, 0.0], [0.0, 11.373, 0.0], [0.0, 0.0, 11.373]], "sites_fractional": [["Ta", 0.9575, 0.3112, 0.3845], ["Ta", 0.5084, 0.1502, 0.4264], ["Ta", 0.3295, 0.3241, 0.774], ["Y", 0.6973, 0.3345, 0.5348], ["Y", 0.003, 0.3448, 0.7085], ["O", 0.9742, 0.7055, 0.5971], ["O", 0.834, 0.0834, 0.7126], ["Y", 0.0963, 0.5927, 0.4747], ["O", 0.849, 0.7762, 0.8223], ["O", 0.6097, 0.801, 0.8627], ["N", 0.6695, 0.7426, 0.1398], ["O", 0.5381, 0.4623, 0.5081], ["O", 0.4966, 0.6787, 0.5685], ["Ta", 0.152, 0.9142, 0.3646], ["O", 0.2556, 0.0336, 0.3277], ["O", 0.5626, 0.5706, 0.0227], ["O", 0.4147, 0.7537, 0.1868], ["O", 0.7322, 0.0338, 0.118], ["Y", 0.2333, 0.1608, 0.5479], ["O", 0.0112, 0.4218, 0.5037], ["Y", 0.7209, 0.6817, 0.9645], ["O", 0.8155, 0.8248, 0.3235], ["Ta", 0.9839, 0.8182, 0.9111], ["O", 0.4994, 0.2925, 0.7619], ["Y", 0.4265, 0.404, 0.3313], ["O", 0.795, 0.4609, 0.1289], ["Y", 0.943, 0.0698, 0.5653], ["Y", 0.8388, 0.5836, 0.705], ["O", 0.9487, 0.2419, 0.8743], ["O", 0.2942, 0.1574, 0.7601], ["O", 0.1705, 0.3465, 0.8325], ["O", 0.0761, 0.1958, 0.4165], ["N", 0.7578, 0.6427, 0.5176], ["O", 0.0231, 0.7757, 0.3975], ["N", 0.5933, 0.2679, 0.3249], ["Y", 0.261, 0.6629, 0.2603], ["Y", 0.9689, 0.7885, 0.2019], ["O", 0.8542, 0.2195, 0.4855], ["O", 0.5509, 0.9183, 0.6702], ["O", 0.1733, 0.8324, 0.2035], ["Y", 0.1046, 0.135, 0.8663], ["O", 0.1192, 0.7383, 0.8601], ["O", 0.8444, 0.2503, 0.2472], ["O", 0.1596, 0.4935, 0.0278], ["Y", 0.911, 0.0872, 0.1394], ["Y", 0.1501, 0.8173, 0.6711], ["Y", 0.5783, 0.1019, 0.0194], ["Y", 0.7694, 0.2244, 0.8242], ["O", 0.3353, 0.8366, 0.6925], ["O", 0.2838, 0.5363, 0.4129], ["Ta", 0.8639, 0.7739, 0.4765], ["O", 0.0466, 0.9441, 0.8132], ["O", 0.3633, 0.2365, 0.4115], ["O", 0.4867, 0.9925, 0.1464], ["O", 0.1963, 0.6249, 0.6396], ["O", 0.9583, 0.9155, 0.0435], ["Y", 0.1665, 0.1809, 0.2379], ["Y", 0.987, 0.4985, 0.119], ["Y", 0.3438, 0.8959, 0.0801], ["N", 0.3772, 0.5208, 0.1702], ["O", 0.3065, 0.2957, 0.1911], ["O", 0.6458, 0.0739, 0.8426], ["O", 0.362, 0.757, 0.942], ["O", 0.0626, 0.6088, 0.2511], ["Ta", 0.5447, 0.6419, 0.1706], ["Y", 0.446, 0.8653, 0.5139], ["Y", 0.5656, 0.4294, 0.8963], ["O", 0.9396, 0.6841, 0.0292], ["O", 0.707, 0.5439, 0.8321], ["O", 0.3931, 0.0567, 0.5489], ["O", 0.0145, 0.9919, 0.282], ["O", 0.9992, 0.5201, 0.7783], ["N", 0.603, 0.523, 0.2905], ["O", 0.0487, 0.3524, 0.2454], ["O", 0.2902, 0.349, 0.6145], ["O", 0.5913, 0.181, 0.5662], ["O", 0.8242, 0.904, 0.5641], ["Y", 0.6387, 0.9067, 0.239], ["Ta", 0.2982, 0.414, 0.0787], ["Ta", 0.6044, 0.6184, 0.4513], ["Y", 0.1753, 0.5586, 0.8345], ["O", 0.5622, 0.7549, 0.3677], ["O", 0.0749, 0.1715, 0.6649], ["O", 0.8053, 0.3724, 0.6869], ["O", 0.5505, 0.9953, 0.3907], ["N", 0.4239, 0.9863, 0.9016], ["O", 0.0971, 0.1343, 0.0667], ["Y", 0.7248, 0.9257, 0.7442], ["Ta", 0.7202, 0.3795, 0.2524], ["O", 0.6538, 0.2809, 0.9768], ["Ta", 0.4461, 0.8406, 0.8292], ["O", 0.3879, 0.3468, 0.9584], ["Y", 0.3659, 0.541, 0.5954], ["Y", 0.4822, 0.0947, 0.7241], ["O", 0.1183, 0.9638, 0.5293], ["O", 0.3632, 0.4983, 0.7858], ["O", 0.2623, 0.7945, 0.4244], ["O", 0.8055, 0.424, 0.3862]]}, "structure_after_r2scan": {"lattice_angstrom": [[11.053, -0.411, -0.314], [-0.411, 11.443, 0.089], [-0.314, 0.089, 11.357]], "sites_fractional": [["Ta", 0.975, 0.3306, 0.384], ["Ta", 0.5218, 0.1658, 0.4376], ["Ta", 0.3269, 0.3058, 0.7966], ["Y", 0.7141, 0.3845, 0.4815], ["Y", 0.0152, 0.3528, 0.7053], ["O", 0.9932, 0.704, 0.5845], ["O", 0.8055, 0.0866, 0.6677], ["Y", 0.1163, 0.6094, 0.4765], ["O", 0.8715, 0.747, 0.8249], ["O", 0.6357, 0.7801, 0.8585], ["N", 0.6867, 0.7412, 0.1528], ["O", 0.5393, 0.474, 0.5281], ["O", 0.4988, 0.6912, 0.6006], ["Ta", 0.1407, 0.9086, 0.3432], ["O", 0.2386, 0.0475, 0.3421], ["O", 0.5718, 0.5571, 0.0305], ["O", 0.4357, 0.7532, 0.1603], ["O", 0.719, 0.0043, 0.129], ["Y", 0.2273, 0.1522, 0.5307], ["O", 0.0438, 0.4253, 0.5076], ["Y", 0.7386, 0.6583, 0.9751], ["O", 0.7735, 0.8664, 0.3621], ["Ta", 0.9937, 0.8149, 0.9272], ["O", 0.5079, 0.2559, 0.8044], ["Y", 0.4196, 0.4107, 0.3412], ["O", 0.7958, 0.4671, 0.1061], ["Y", 0.9284, 0.0747, 0.532], ["Y", 0.8489, 0.5802, 0.7102], ["O", 0.9191, 0.2286, 0.8485], ["O", 0.2854, 0.1356, 0.7818], ["O", 0.1681, 0.3229, 0.8436], ["O", 0.0672, 0.1935, 0.4058], ["N", 0.7554, 0.6413, 0.5172], ["O", 0.9881, 0.7795, 0.3619], ["N", 0.6043, 0.2784, 0.3257], ["Y", 0.2952, 0.6774, 0.2836], ["Y", 0.8642, 0.8579, 0.1875], ["O", 0.8518, 0.2386, 0.4627], ["O", 0.5698, 0.9228, 0.6824], ["O", 0.2075, 0.8402, 0.2087], ["Y", 0.0907, 0.1241, 0.8448], ["O", 0.1483, 0.7531, 0.9421], ["O", 0.8403, 0.2271, 0.1883], ["O", 0.1484, 0.4904, 0.0288], ["Y", 0.8634, 0.1247, 0.0214], ["Y", 0.1469, 0.8332, 0.6545], ["Y", 0.5683, 0.0837, 0.0265], ["Y", 0.7405, 0.2276, 0.748], ["O", 0.3409, 0.864, 0.692], ["O", 0.3118, 0.544, 0.4314], ["Ta", 0.8632, 0.7781, 0.4778], ["O", 0.0609, 0.9264, 0.8069], ["O", 0.3772, 0.2451, 0.4298], ["O", 0.4497, 0.9913, 0.1405], ["O", 0.2196, 0.632, 0.6622], ["O", 0.9125, 0.9359, 0.9946], ["Y", 0.124, 0.1646, 0.2206], ["Y", 0.9969, 0.5249, 0.1441], ["Y", 0.3306, 0.8595, 0.043], ["N", 0.3741, 0.5203, 0.1727], ["O", 0.282, 0.2945, 0.2105], ["O", 0.7003, 0.0825, 0.8799], ["O", 0.3728, 0.7144, 0.9016], ["O", 0.1097, 0.5976, 0.2831], ["Ta", 0.5524, 0.6318, 0.1721], ["Y", 0.4411, 0.8736, 0.5229], ["Y", 0.5695, 0.4125, 0.9178], ["O", 0.9335, 0.7115, 0.061], ["O", 0.7179, 0.5176, 0.8417], ["O", 0.3986, 0.0628, 0.5561], ["O", 0.0142, 0.9885, 0.2563], ["O", 0.0198, 0.527, 0.7835], ["N", 0.5903, 0.5444, 0.317], ["O", 0.0463, 0.3532, 0.2343], ["O", 0.2913, 0.335, 0.6355], ["O", 0.6117, 0.2211, 0.5727], ["O", 0.8574, 0.8871, 0.5962], ["Y", 0.5871, 0.9009, 0.2482], ["Ta", 0.2823, 0.4052, 0.0894], ["Ta", 0.5862, 0.6313, 0.4666], ["Y", 0.2033, 0.5869, 0.8554], ["O", 0.5091, 0.7597, 0.3806], ["O", 0.0631, 0.1718, 0.6502], ["O", 0.8221, 0.3921, 0.6546], ["O", 0.548, 0.0088, 0.4001], ["N", 0.4545, 0.9506, 0.9013], ["O", 0.0656, 0.1368, 0.0368], ["Y", 0.7533, 0.9255, 0.7604], ["Ta", 0.7284, 0.3357, 0.1945], ["O", 0.6324, 0.2782, 0.0565], ["Ta", 0.4724, 0.8179, 0.8126], ["O", 0.3774, 0.3335, 0.9811], ["Y", 0.3749, 0.5312, 0.6202], ["Y", 0.4637, 0.0734, 0.737], ["O", 0.1037, 0.9647, 0.5162], ["O", 0.3902, 0.4745, 0.8071], ["O", 0.2387, 0.7915, 0.4454], ["O", 0.8367, 0.4232, 0.3309]]}, "run_times": ["r²SCAN and HSE06 on the channel's crystal in our DFT code (4 atoms): 11 s on 16 vCPUs (Intel Xeon).", "melt, quench and vibrations of the glass with PET-MAD, 6 runs (98 atoms): 723 to 1,989 s each on 4 vCPUs (AMD EPYC, Intel Xeon).", "r²SCAN relaxation of the glass in our DFT code, 6 runs (98 atoms): 252 to 1,054 s each on 16 vCPUs (AMD EPYC, Intel Xeon).", "levels of the glass in our DFT code, once with HSE06 and twice with dielectric-dependent PBE0, 6 runs (98 atoms): 212 to 348 s each on 16 vCPUs (AMD EPYC, Intel Xeon).", "melt and quench of the insulator on the channel with PET-MAD, 10 runs (285 atoms): 1,386 to 3,590 s each on 16 vCPUs (AMD EPYC).", "r²SCAN relaxation of the stack in our DFT code, 10 runs (375 atoms): 391 to 868 s each on 16 vCPUs (AMD EPYC, Intel Xeon)."]}